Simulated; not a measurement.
{"material": "Sn(100) on Al₂O₃(100) (β-gallia structure)", "family": "metal films on oxides and halides", "design": {"metal": "Sn(100)", "substrate": "theta-Al2O3(100)"}, "interface": "Sn(100) on Al₂O₃(100) (β-gallia structure)", "metal_structure": "β-tin", "model": "A clean film on a clean face, at 0 K. It is strained to a common cell with at least six of its atoms to a layer, and never to a smaller one or a multiple of that, even where the two lattices match, so it usually meets the face at many different sites. The work of adhesion is the work to part them, or twice the metal's surface energy if that is less. The contact angle follows from it by the Young–Dupré equation.", "method": "r²SCAN+rVV10 with PAW, in the DFT code. The learned potential PET-MAD searched for the face's reconstruction and the film's placing, and DFT relaxed the lowest that it found, with the ceramic's lower half held and the film's outer layers rigid. There is no dipole correction. Each material's crystal, the ceramic's surface energy and the metal's were calculated once beforehand, and aren't among this design's timed runs. The crystals are from the DFT code, and a surface energy whose method isn't given above is from the DFT code.", "check_against_measurements": {"summary": "The work of adhesion was compared with published wetting, mostly read at second hand (Harding 1970, Ogino 1973, Li 1992, Gladkikh 2015, and others). Nearly all is of liquid drops, whose works were divided by 0.78, the median ratio of the liquids' measured tensions to the calculated surface energies. On 46 pairs, changes were 0.73 J/m² off, against 0.84 for predicting none, but changes of substrate alone were no better than predicting none, and Fe, Co and Ni on silica came out about 1 J/m² too low. So the least change is supported only for a change of metal. A single contact angle, fitted to all pairs, does better, at 0.60. Pairs that reacted in the laboratory were left out, though some are allowed here, such as Ti on MgO. The angle was not scored, and the height and the barrier are unchecked. Three pairs that were found later, on Y₂O₃ and BaTiO₃, were missed by 0.4 to 0.6 J/m², and leave those figures nearly as they are. Only 16 of the listed crystals were compared, so the rest are unchecked, as are films of Sb, Bi and compounds.", "properties": {"work of adhesion": {"bar": "missed, with an error in a change of 0.73 J/m² where at most 0.45 was allowed, and 73% of signs right where 80% were needed", "least_change_taken_as_resolved": "0.8 J/m²"}}, "failed": {"a work of adhesion's change between two substrates": "an error in a change of 0.68 J/m², against a bar of 0.45 and 0.60 for predicting no change"}}, "known_limit": "The work to part is the strained film's, while the metal's surface energy is the unstrained one. The contact angle, the cap on the work of adhesion and any interface energy therefore mix the two, and may be biased where the strain changes the film's area by over 5%, as it does in this cell. The size of that bias wasn't calculated.", "work_of_adhesion_J_per_m2": 0.36, "work_to_part_J_per_m2": 0.36, "work_to_part_before_sides_relax_J_per_m2": 0.36, "work_to_part_by_PET_MAD_J_per_m2": 0.06, "given_back_as_sides_relax_J_per_m2": {"film": 0.0, "ceramic": 0.0}, "contact_angle_degrees": null, "metal_surface_energy_J_per_m2": 0.59, "ceramic_surface_energy_mean_of_both_faces_J_per_m2": 1.01, "first_layer_above_highest_ceramic_atom_angstrom": 3.27, "first_layer_to_nearest_ceramic_atom": {"Sn–O": {"least_angstrom": 3.24, "mean_angstrom": 3.49, "film_atoms": 10, "film_atoms_near_the_least": 8, "near_means_within_angstrom": 0.35}, "Sn–Al": {"least_angstrom": 3.54, "mean_angstrom": 3.91, "film_atoms": 10, "film_atoms_near_the_least": 6, "near_means_within_angstrom": 0.35}}, "in_the_top_angstrom_of_a_cell_of_the_bare_face": "2 O and 2 Al", "area_angstrom2": 97.8, "film_principal_strains": [0.045, 0.0111], "angle_as_laid_between_film_shortest_in_plane_bond_and_face_shortest_repeat_degrees": 32.8, "k_mesh": [3, 2, 1], "electron_barrier_with_HSE06_edges_eV": 2.71, "ceramic_HSE06_gap_on_its_mesh_eV": 6.63, "barrier_range_over_the_middle_atoms_eV": 0.23, "barrier_definition": "The bulk's HSE06 conduction edge, lined up on the electrostatic potential at the slab's middle atoms, less the slab's r²SCAN+rVV10 Fermi level. The range is the span of those atoms' line-ups. That span is between single sites of a thin, relaxed slab, and isn't the mean's error. In 173 test designs the innermost atoms alone moved the mean by at most about 0.25 eV.", "crystals": ["Al₂O₃ is indexed in C2/m, with a = 11.780 Å, b = 2.905 Å, c = 5.611 Å, β = 104.1°, as DFT relaxed it. It started from the Crystallography Open Database's entry 1200005, which PET-MAD relaxed first."], "structure_relaxed_by_PET_MAD": {"cell_angstrom": [[-8.714, 0.0, 0.0], [-2.905, -11.223, 0.0], [0.0, 0.0, 32.825]], "elements": ["O", "O", "O", "O", "O", "O", "O", "O", "O", "O", "O", "O", "Al", "Al", "Al", "Al", "Al", "Al", "Al", "Al", "Al", "Al", "Al", "Al", "O", "O", "O", "O", "O", "O", "O", "O", "O", "O", "O", "O", "Al", "Al", "Al", "Al", "Al", "Al", "Al", "Al", "Al", "Al", "Al", "Al", "O", "O", "O", "O", "O", "O", "O", "O", "O", "O", "O", "O", "O", "O", "O", "O", "O", "O", "O", "O", "O", "O", "O", "O", "Al", "Al", "Al", "Al", "Al", "Al", "Al", "Al", "Al", "Al", "Al", "Al", "O", "O", "O", "O", "O", "O", "O", "O", "O", "O", "O", "O", "Al", "Al", "Al", "Al", "Al", "Al", "Al", "Al", "Al", "Al", "Al", "Al", "O", "O", "O", "O", "O", "O", "O", "O", "O", "O", "O", "O", "Sn", "Sn", "Sn", "Sn", "Sn", "Sn", "Sn", "Sn", "Sn", "Sn", "Sn", "Sn", "Sn", "Sn", "Sn", "Sn", "Sn", "Sn", "Sn", "Sn", "Sn", "Sn", "Sn", "Sn", "Sn", "Sn", "Sn", "Sn", "Sn", "Sn", "Sn", "Sn", "Sn", "Sn", "Sn", "Sn", "Sn", "Sn", "Sn", "Sn"], "positions_angstrom": [[-8.714, -2.925, 5.5], [-5.81, -2.925, 5.5], [-8.714, -8.537, 5.5], [-2.905, -2.925, 5.5], [-5.81, -8.537, 5.5], [-2.905, -8.537, 5.5], [-8.714, -5.373, 5.529], [-5.81, -5.373, 5.529], [-8.714, -10.984, 5.529], [-2.905, -5.373, 5.529], [-5.81, -10.984, 5.529], [-2.905, -10.984, 5.529], [-7.262, -4.144, 5.748], [-4.357, -4.144, 5.748], [-7.262, -9.756, 5.748], [-1.452, -4.144, 5.748], [-4.357, -9.756, 5.748], [-10.167, -9.756, 5.748], [-8.715, -1.35, 6.349], [-5.81, -1.35, 6.349], [-8.715, -6.962, 6.349], [-2.905, -1.35, 6.349], [-5.81, -6.962, 6.349], [-2.905, -6.962, 6.349], [-7.262, -1.371, 7.364], [-4.357, -1.371, 7.364], [-7.262, -6.982, 7.364], [-1.453, -1.371, 7.364], [-4.357, -6.982, 7.364], [-10.167, -6.982, 7.364], [-7.262, -4.115, 7.562], [-4.357, -4.115, 7.562], [-7.262, -9.726, 7.562], [-1.453, -4.115, 7.562], [-4.357, -9.726, 7.562], [-10.167, -9.726, 7.562], [-8.715, -4.153, 8.522], [-5.81, -4.153, 8.522], [-8.715, -9.764, 8.522], [-2.905, -4.153, 8.522], [-5.81, -9.764, 8.522], [-2.905, -9.764, 8.522], [-7.262, -1.273, 9.262], [-4.357, -1.273, 9.262], [-7.262, -6.885, 9.262], [-1.452, -1.273, 9.262], [-4.357, -6.885, 9.262], [-10.167, -6.885, 9.262], [-8.714, -0.096, 9.298], [-5.81, -0.096, 9.298], [-8.714, -5.707, 9.298], [-2.905, -0.096, 9.298], [-5.81, -5.707, 9.298], [-2.905, -5.707, 9.298], [-8.714, -2.629, 9.436], [-5.81, -2.629, 9.436], [-8.714, -8.24, 9.436], [-2.905, -2.629, 9.436], [-5.81, -8.24, 9.436], [-2.905, -8.24, 9.436], [-7.262, -1.445, 11.2], [-4.356, -1.445, 11.2], [-7.261, -7.056, 11.2], [-1.452, -1.445, 11.2], [-4.357, -7.056, 11.2], [-10.166, -7.056, 11.199], [-7.261, -3.954, 11.317], [-4.356, -3.954, 11.317], [-7.261, -9.565, 11.318], [-1.452, -3.954, 11.318], [-4.356, -9.566, 11.317], [-10.166, -9.566, 11.316], [-8.714, -2.784, 11.377], [-5.809, -2.784, 11.377], [-8.714, -8.395, 11.377], [-2.904, -2.783, 11.377], [-5.808, -8.396, 11.376], [-2.904, -8.396, 11.376], [-7.26, -5.516, 12.085], [-4.354, -5.516, 12.085], [-7.258, -11.127, 12.086], [-1.45, -5.516, 12.085], [-4.354, -11.128, 12.086], [-10.164, -11.127, 12.084], [-8.712, -5.554, 13.064], [-5.807, -5.551, 13.063], [-8.712, -11.165, 13.062], [-2.902, -5.555, 13.064], [-5.806, -11.164, 13.063], [-2.901, -11.164, 13.063], [-8.714, -2.694, 13.286], [-5.809, -2.693, 13.286], [-8.715, -8.304, 13.285], [-2.904, -2.693, 13.286], [-5.808, -8.303, 13.284], [-2.903, -8.305, 13.286], [-7.262, -2.712, 14.288], [-4.356, -2.712, 14.288], [-7.261, -8.323, 14.285], [-1.452, -2.715, 14.288], [-4.356, -8.324, 14.286], [-10.166, -8.327, 14.289], [-8.712, -5.529, 14.88], [-5.807, -5.53, 14.878], [-8.712, -11.14, 14.878], [-2.903, -5.527, 14.879], [-5.807, -11.139, 14.878], [-2.902, -11.141, 14.879], [-7.262, -4.3, 15.126], [-4.356, -4.299, 15.123], [-7.262, -9.911, 15.118], [-1.452, -4.302, 15.124], [-4.355, -9.91, 15.123], [-10.165, -9.914, 15.124], [-7.258, -1.137, 15.149], [-4.356, -1.137, 15.148], [-7.259, -6.748, 15.146], [-1.449, -1.138, 15.146], [-4.356, -6.748, 15.146], [-10.164, -6.751, 15.154], [-14.445, -6.704, 18.814], [-8.06, -8.944, 18.798], [-10.388, -11.194, 18.773], [-12.705, -13.431, 18.781], [-12.134, -4.445, 18.78], [-7.717, -4.413, 18.765], [-10.025, -6.639, 18.746], [-12.35, -8.877, 18.793], [-14.69, -11.142, 18.818], [-17.013, -13.383, 18.793], [-6.463, -3.194, 21.479], [-8.782, -5.434, 21.469], [-11.096, -7.667, 21.467], [-13.428, -9.925, 21.477], [-15.762, -12.177, 21.482], [-13.384, -5.662, 21.486], [-15.717, -7.912, 21.489], [-9.332, -10.161, 21.471], [-11.646, -12.404, 21.477], [-11.064, -3.427, 21.474], [-14.141, -6.4, 24.391], [-7.75, -8.644, 24.391], [-10.074, -10.889, 24.391], [-12.398, -13.133, 24.391], [-11.817, -4.155, 24.391], [-8.041, -4.716, 24.391], [-10.365, -6.961, 24.391], [-12.688, -9.205, 24.391], [-15.012, -11.45, 24.391], [-17.336, -13.694, 24.391], [-6.298, -3.033, 27.325], [-8.622, -5.277, 27.325], [-10.946, -7.522, 27.325], [-13.269, -9.766, 27.325], [-15.593, -12.011, 27.325], [-13.56, -5.838, 27.325], [-15.884, -8.083, 27.325], [-9.493, -10.327, 27.325], [-11.817, -12.572, 27.325], [-11.236, -3.594, 27.325]]}, "structure_relaxed_by_DFT": {"cell_angstrom": [[-8.714, 0.0, 0.0], [-2.905, -11.223, 0.0], [0.0, 0.0, 32.825]], "elements": ["O", "O", "O", "O", "O", "O", "O", "O", "O", "O", "O", "O", "Al", "Al", "Al", "Al", "Al", "Al", "Al", "Al", "Al", "Al", "Al", "Al", "O", "O", "O", "O", "O", "O", "O", "O", "O", "O", "O", "O", "Al", "Al", "Al", "Al", "Al", "Al", "Al", "Al", "Al", "Al", "Al", "Al", "O", "O", "O", "O", "O", "O", "O", "O", "O", "O", "O", "O", "O", "O", "O", "O", "O", "O", "O", "O", "O", "O", "O", "O", "Al", "Al", "Al", "Al", "Al", "Al", "Al", "Al", "Al", "Al", "Al", "Al", "O", "O", "O", "O", "O", "O", "O", "O", "O", "O", "O", "O", "Al", "Al", "Al", "Al", "Al", "Al", "Al", "Al", "Al", "Al", "Al", "Al", "O", "O", "O", "O", "O", "O", "O", "O", "O", "O", "O", "O", "Sn", "Sn", "Sn", "Sn", "Sn", "Sn", "Sn", "Sn", "Sn", "Sn", "Sn", "Sn", "Sn", "Sn", "Sn", "Sn", "Sn", "Sn", "Sn", "Sn", "Sn", "Sn", "Sn", "Sn", "Sn", "Sn", "Sn", "Sn", "Sn", "Sn", "Sn", "Sn", "Sn", "Sn", "Sn", "Sn", "Sn", "Sn", "Sn", "Sn"], "positions_angstrom": [[-8.714, -2.925, 5.5], [-5.81, -2.925, 5.5], [-8.714, -8.537, 5.5], [-2.905, -2.925, 5.5], [-5.81, -8.537, 5.5], [-2.905, -8.537, 5.5], [-8.714, -5.373, 5.529], [-5.81, -5.373, 5.529], [-8.714, -10.984, 5.529], [-2.905, -5.373, 5.529], [-5.81, -10.984, 5.529], [-2.905, -10.984, 5.529], [-7.262, -4.144, 5.748], [-4.357, -4.144, 5.748], [-7.262, -9.756, 5.748], [-1.452, -4.144, 5.748], [-4.357, -9.756, 5.748], [-10.167, -9.756, 5.748], [-8.715, -1.35, 6.349], [-5.81, -1.35, 6.349], [-8.715, -6.962, 6.349], [-2.905, -1.35, 6.349], [-5.81, -6.962, 6.349], [-2.905, -6.962, 6.349], [-7.262, -1.371, 7.364], [-4.357, -1.371, 7.364], [-7.262, -6.982, 7.364], [-1.453, -1.371, 7.364], [-4.357, -6.982, 7.364], [-10.167, -6.982, 7.364], [-7.262, -4.115, 7.562], [-4.357, -4.115, 7.562], [-7.262, -9.726, 7.562], [-1.453, -4.115, 7.562], [-4.357, -9.726, 7.562], [-10.167, -9.726, 7.562], [-8.715, -4.153, 8.522], [-5.81, -4.153, 8.522], [-8.715, -9.764, 8.522], [-2.905, -4.153, 8.522], [-5.81, -9.764, 8.522], [-2.905, -9.764, 8.522], [-7.262, -1.273, 9.262], [-4.357, -1.273, 9.262], [-7.262, -6.885, 9.262], [-1.452, -1.273, 9.262], [-4.357, -6.885, 9.262], [-10.167, -6.885, 9.262], [-8.714, -0.096, 9.298], [-5.81, -0.096, 9.298], [-8.714, -5.707, 9.298], [-2.905, -0.096, 9.298], [-5.81, -5.707, 9.298], [-2.905, -5.707, 9.298], [-8.714, -2.629, 9.436], [-5.81, -2.629, 9.436], [-8.714, -8.24, 9.436], [-2.905, -2.629, 9.436], [-5.81, -8.24, 9.436], [-2.905, -8.24, 9.436], [-7.262, -1.447, 11.19], [-4.356, -1.446, 11.192], [-7.262, -7.058, 11.191], [-1.453, -1.446, 11.192], [-4.357, -7.058, 11.191], [-10.167, -7.058, 11.19], [-7.262, -3.959, 11.305], [-4.357, -3.959, 11.305], [-7.261, -9.571, 11.307], [-1.453, -3.959, 11.305], [-4.357, -9.571, 11.307], [-10.167, -9.57, 11.305], [-8.715, -2.788, 11.38], [-5.81, -2.788, 11.38], [-8.714, -8.4, 11.38], [-2.905, -2.788, 11.38], [-5.809, -8.4, 11.381], [-2.905, -8.4, 11.38], [-7.264, -5.518, 12.085], [-4.358, -5.517, 12.085], [-7.258, -11.129, 12.089], [-1.454, -5.518, 12.085], [-4.358, -11.129, 12.09], [-10.167, -11.129, 12.084], [-8.716, -5.554, 13.054], [-5.811, -5.553, 13.053], [-8.714, -11.164, 13.051], [-2.906, -5.554, 13.054], [-5.808, -11.164, 13.063], [-2.903, -11.165, 13.055], [-8.714, -2.696, 13.262], [-5.809, -2.694, 13.261], [-8.716, -8.305, 13.262], [-2.904, -2.694, 13.263], [-5.809, -8.306, 13.264], [-2.904, -8.306, 13.263], [-7.261, -2.712, 14.268], [-4.358, -2.711, 14.27], [-7.263, -8.323, 14.269], [-1.452, -2.715, 14.27], [-4.357, -8.324, 14.271], [-10.167, -8.328, 14.271], [-8.716, -5.529, 14.876], [-5.811, -5.529, 14.874], [-8.713, -11.139, 14.87], [-2.908, -5.527, 14.875], [-5.808, -11.139, 14.89], [-2.902, -11.141, 14.878], [-7.263, -4.298, 15.085], [-4.36, -4.299, 15.083], [-7.265, -9.908, 15.086], [-1.453, -4.302, 15.085], [-4.352, -9.909, 15.091], [-10.164, -9.913, 15.085], [-7.258, -1.139, 15.108], [-4.36, -1.138, 15.113], [-7.265, -6.748, 15.108], [-1.446, -1.141, 15.114], [-4.358, -6.749, 15.112], [-10.17, -6.753, 15.116], [-14.484, -6.738, 18.396], [-8.072, -8.965, 18.376], [-10.416, -11.214, 18.417], [-12.748, -13.458, 18.368], [-12.147, -4.452, 18.392], [-7.7, -4.391, 18.361], [-10.0, -6.632, 18.351], [-12.318, -8.849, 18.376], [-14.679, -11.133, 18.431], [-17.024, -13.398, 18.39], [-6.443, -3.169, 21.075], [-8.752, -5.41, 21.052], [-11.086, -7.654, 21.057], [-13.409, -9.904, 21.046], [-15.751, -12.169, 21.063], [-13.406, -5.684, 21.052], [-15.73, -7.935, 21.066], [-9.33, -10.163, 21.06], [-11.673, -12.435, 21.06], [-11.073, -3.444, 21.066], [-14.135, -6.396, 23.936], [-7.745, -8.64, 23.936], [-10.068, -10.885, 23.936], [-12.392, -13.129, 23.936], [-11.811, -4.151, 23.936], [-8.035, -4.712, 23.936], [-10.359, -6.957, 23.936], [-12.683, -9.201, 23.936], [-15.007, -11.446, 23.936], [-17.33, -13.69, 23.936], [-6.292, -3.029, 26.87], [-8.616, -5.273, 26.87], [-10.94, -7.518, 26.87], [-13.264, -9.762, 26.87], [-15.588, -12.007, 26.87], [-13.554, -5.834, 26.87], [-15.878, -8.079, 26.87], [-9.488, -10.324, 26.87], [-11.811, -12.568, 26.87], [-11.23, -3.59, 26.87]]}, "notes_on_the_results": {"why_null": "Values of contact_angle_degrees that aren't known to be sound are left out."}, "run_times": ["search of a film's placings with PET-MAD (160 atoms): 53 s on 16 vCPUs (Intel Xeon).", "r²SCAN+rVV10 relaxation of a slab, 5 runs (40 to 160 atoms): 49 to 263 s each on 16 vCPUs (AMD EPYC, Intel Xeon).", "r²SCAN+rVV10 relaxation of a joined cell (160 atoms): 225 s on 16 vCPUs (AMD EPYC).", "r²SCAN+rVV10 relaxation of a bare slab, 2 runs (120 atoms): 57 to 69 s each on 16 vCPUs (AMD EPYC).", "r²SCAN+rVV10 relaxation of a bare film in the DFT code, 2 runs (40 atoms): 53 to 62 s each on 16 vCPUs (AMD EPYC).", "r²SCAN+rVV10 single point of a crystal (10 atoms): 7 s on 16 vCPUs (AMD EPYC).", "HSE06 single point of a crystal (10 atoms): 13 s on 16 vCPUs (AMD EPYC).", "r²SCAN+rVV10 single point of a joined cell (160 atoms): 48 s on 16 vCPUs (AMD EPYC)."]}